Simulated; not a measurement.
{"material": "amorphous SiO₂/largely crystalline HfO₂ with an oxide layer of 75% Zr and 25% Na", "family": "dipole layers between amorphous silica and largely crystalline hafnia", "design": {"dopant": "Zr", "codopant": "Na", "share": 25}, "added_cations_1e14_per_cm2": {"Na": 1.81, "Zr": 5.44}, "method": "Learned potentials made this structure. NEP89 quenched the two films, and PET-MAD relaxed them, and then, with every mass set to 25 u, melted the middle of the stack at 5000 K, held it at 3200 K for 4.5 ps, cooled it to 1400 K in 9 ps and then to 100 K, and relaxed it. r²SCAN at 500 eV (PAW, Γ point, dipole correction) then relaxed it for up to 12 steps, towards 0.12 eV/Å. Atoms tagged 0 stayed where the potentials put them, and those tagged 2 moved as one body. The undoped stacks' and crystalline oxides' values were calculated beforehand in the DFT code, with the same PAW files. A threshold shift is the vacuum step of a blank, which is the same stack with a layer of HfO₂, less this stack's.", "check_against_measurements": "This method missed its check: for six elements, differences between mean shifts were 0.32 V off, where 0.25 was allowed and predicting no change gives 0.44. That supports a large change's direction, and not its size. The other quantities are unchecked. No measured shift was compared for Na. No measured shift was compared for Zr.", "limits": "There is no silicon channel, gate metal or fixed charge, and the layer was put at the interface by hand. The potentials have no explicit long-range electrostatics. PET-MAD's energies favour large dipoles more than r²SCAN's do, so it probably exaggerates differences between layers. The slab's free faces can set its gap. The melt's height is fixed by an assumed volume for each oxide, which the added thickness mostly repeats.", "note": "This is one small glass. Its step scatters from glass to glass by 0.6 to 1.2 V, depending on the layer, so only the mean of many is a prediction. A state's shares are as the DFT code divides it among the atoms, and another division would give other shares.", "zero_of_the_shifts": "The blank only adds HfO₂ to HfO₂, which should shift nothing, yet its vacuum step lies 0.26 ± 0.05 V from that of the stack with no layer, for an unknown cause. So the zero of these shifts is unsure by about that much, and those from the blank were mostly more negative than the measured ones.", "threshold_shift_of_all_cells_V": {"mean": -0.462, "standard_error": 0.076, "cells": 128, "mean_from_the_stack_with_no_layer": -0.198}, "r2SCAN": {"vacuum_step_hafnia_less_silica_eV": -1.078, "slab_gap_eV": 4.385, "highest_filled_state_shares": {"O": 0.94, "Si": 0.0, "Hf": 0.03, "Zr": 0.01, "Na": 0.01}, "lowest_empty_state_shares": {"O": 0.41, "Si": 0.0, "Hf": 0.56, "Zr": 0.03, "Na": 0.0}, "threshold_shift_V": -0.866, "largest_force_left_eV_per_angstrom": 0.061, "dopants": {"Na": {"effective_coordination_number": 5.43, "oxygen_bond_angstrom": 2.404, "share_of_its_oxygens_on_Si": 0.67, "share_of_its_oxygens_on_Hf": 0.25}, "Zr": {"effective_coordination_number": 4.83, "oxygen_bond_angstrom": 2.054, "share_of_its_oxygens_on_Si": 0.54, "share_of_its_oxygens_on_Hf": 0.42}}, "Si_O_Si_bridges": 41, "oxygens_on_one_Si": 14, "O_O_bonds": 0}, "structure_from_the_learned_potentials": {"cell_angstrom": [10.5, 10.5, 29.0], "elements": "O O O O O Si Si O Si Si Si Si O O O O O O Si O O O Si O Si Si O Si Si O O O O O O Si O O O O Si O O O O Si Si Si O O O Si Si Si O O O O O O O Si O O O Si O O Si Si O O Hf Hf O Hf Hf O Hf O O O O O Hf O O O O Hf O O Hf Hf Hf Hf Hf O Hf O O Hf Hf O O O O O O O O Hf O O Hf O Hf O O O O O Hf O O Hf O O O O O Hf O O O O Hf O Hf O O O Hf O Zr O O O O O O Zr O O O O Na O Zr Zr O Zr Zr O Na", "tags": "111000101010110100111100010011000101110011101011010100111101110001110000212121122211121111122121111122212111222222222221211111122122211121121222111111111111111111111", "positions_angstrom": [[7.389, 0.873, 9.566], [1.253, 7.854, 9.744], [8.942, 1.566, 11.942], [3.056, 2.138, 5.302], [9.836, 2.84, 7.595], [6.588, 8.017, 8.551], [8.347, 7.973, 10.749], [6.633, 6.939, 7.347], [2.77, 8.244, 9.366], [5.746, 5.693, 6.859], [7.693, 1.846, 12.954], [9.728, 3.36, 6.04], [8.947, 9.486, 10.506], [6.556, 8.686, 17.97], [7.892, 8.933, 8.397], [2.32, 4.276, 12.978], [4.562, 0.267, 6.469], [6.863, 2.815, 7.535], [6.699, 7.798, 13.098], [0.153, 3.364, 11.962], [7.526, 3.248, 13.706], [6.848, 7.577, 10.104], [1.737, 2.535, 6.136], [1.404, 1.349, 7.212], [3.181, 6.99, 6.715], [0.4, 6.478, 9.925], [0.522, 5.616, 8.544], [4.098, 9.515, 7.336], [1.187, 0.301, 13.638], [1.83, 9.293, 13.91], [2.936, 9.624, 8.487], [5.341, 8.984, 8.225], [10.031, 4.957, 6.165], [0.996, 0.755, 12.058], [1.696, 6.51, 6.314], [10.468, 1.847, 11.419], [3.591, 8.497, 10.742], [3.894, 9.238, 18.133], [3.284, 7.019, 8.349], [5.412, 4.876, 8.221], [4.49, 9.596, 11.521], [0.256, 1.75, 9.798], [6.373, 6.245, 13.188], [1.871, 3.975, 6.904], [7.456, 0.561, 13.974], [6.883, 3.196, 5.94], [9.865, 6.115, 15.218], [0.83, 4.709, 12.542], [3.531, 8.483, 6.213], [0.004, 6.078, 16.742], [0.426, 2.668, 5.18], [2.873, 8.11, 14.296], [5.512, 3.273, 8.335], [0.095, 1.511, 8.167], [9.349, 6.868, 10.164], [8.154, 7.941, 12.36], [0.86, 5.727, 11.277], [9.708, 7.687, 14.834], [6.562, 4.777, 5.81], [5.048, 0.115, 10.374], [5.623, 10.2, 16.326], [8.449, 10.232, 9.14], [9.449, 0.382, 8.069], [4.343, 6.039, 6.135], [8.344, 2.953, 5.332], [6.114, 1.318, 10.434], [5.513, 2.709, 9.836], [5.708, 8.823, 12.313], [0.892, 5.282, 7.005], [4.426, 1.811, 6.093], [4.299, 2.592, 7.516], [5.72, 2.302, 5.245], [7.45, 1.75, 23.39], [0.465, 2.769, 19.723], [2.197, 0.606, 23.81], [0.486, 8.017, 19.761], [3.949, 1.757, 23.39], [5.675, 6.77, 20.002], [9.36, 0.18, 18.458], [2.194, 5.86, 23.818], [0.447, 3.01, 21.811], [9.197, 8.3, 23.759], [5.798, 6.121, 16.173], [9.056, 9.329, 20.022], [3.978, 2.747, 19.706], [5.702, 0.606, 23.813], [2.2, 0.272, 16.49], [4.714, 4.327, 14.419], [2.243, 1.619, 19.947], [7.458, 2.644, 19.685], [9.159, 4.16, 20.079], [0.445, 5.535, 22.003], [3.945, 7.01, 23.387], [2.21, 0.15, 18.475], [9.198, 9.668, 22.281], [5.769, 5.34, 18.448], [7.372, 7.892, 19.642], [5.653, 1.601, 19.887], [9.138, 5.22, 18.219], [9.469, 6.788, 19.514], [9.195, 5.858, 23.82], [0.446, 1.753, 23.39], [5.698, 9.671, 22.285], [4.274, 8.793, 14.787], [5.697, 5.862, 23.817], [2.281, 9.306, 20.191], [0.47, 1.379, 18.183], [2.272, 4.183, 20.049], [7.45, 0.285, 21.992], [5.696, 3.048, 23.765], [9.198, 3.045, 23.773], [2.196, 9.674, 22.281], [2.194, 8.301, 23.753], [0.446, 8.261, 21.8], [7.448, 7.007, 23.39], [0.446, 0.288, 21.995], [9.197, 4.417, 22.298], [7.456, 3.008, 21.811], [5.693, 8.302, 23.759], [7.479, 1.006, 18.29], [3.948, 8.262, 21.801], [8.459, 5.347, 15.457], [2.277, 5.125, 18.096], [2.036, 6.828, 19.302], [0.556, 9.313, 18.287], [5.648, 0.111, 18.369], [7.437, 3.912, 18.077], [7.452, 8.257, 21.803], [3.946, 5.534, 22.004], [3.969, 0.036, 12.713], [3.95, 0.288, 21.997], [5.697, 4.422, 22.295], [2.199, 3.048, 23.765], [9.24, 1.64, 19.987], [0.488, 4.151, 18.252], [5.747, 4.122, 20.142], [0.445, 7.009, 23.387], [4.056, 4.102, 18.178], [3.942, 7.941, 19.684], [9.196, 0.601, 23.811], [2.401, 4.133, 16.186], [7.449, 5.534, 22.004], [2.194, 4.421, 22.294], [3.949, 3.01, 21.808], [5.413, 0.005, 14.354], [8.936, 9.867, 16.68], [3.104, 6.94, 13.241], [6.363, 1.657, 11.99], [0.228, 5.388, 13.948], [7.481, 6.405, 18.254], [10.209, 0.112, 14.226], [3.047, 5.294, 14.539], [4.176, 6.681, 18.005], [3.927, 1.426, 17.999], [6.846, 8.49, 14.574], [1.948, 1.583, 14.265], [3.616, 2.386, 12.743], [2.601, 7.191, 15.658], [8.741, 9.469, 14.842], [2.969, 1.997, 15.942], [5.661, 9.38, 20.147], [6.634, 4.895, 14.59], [5.128, 8.012, 16.559], [4.588, 1.697, 14.888], [0.854, 8.64, 16.219]]}, "structure_after_r2SCAN": {"cell_angstrom": [10.5, 10.5, 29.0], "elements": "O O O O O Si Si O Si Si Si Si O O O O O O Si O O O Si O Si Si O Si Si O O O O O O Si O O O O Si O O O O Si Si Si O O O Si Si Si O O O O O O O Si O O O Si O O Si Si O O Hf Hf O Hf Hf O Hf O O O O O Hf O O O O Hf O O Hf Hf Hf Hf Hf O Hf O O Hf Hf O O O O O O O O Hf O O Hf O Hf O O O O O Hf O O Hf O O O O O Hf O O O O Hf O Hf O O O Hf O Zr O O O O O O Zr O O O O Na O Zr Zr O Zr Zr O Na", "tags": "111000101010110100111100010011000101110011101011010100111101110001110000212121122211121111122121111122212111222222222221211111122122211121121222111111111111111111111", "positions_angstrom": [[7.467, 0.91, 9.549], [1.291, 7.813, 9.805], [9.054, 1.385, 11.9], [3.056, 2.138, 5.302], [9.836, 2.84, 7.595], [6.588, 8.017, 8.551], [8.398, 7.948, 10.729], [6.633, 6.939, 7.347], [2.783, 8.236, 9.366], [5.746, 5.693, 6.859], [7.826, 1.652, 12.924], [9.728, 3.36, 6.04], [8.987, 9.459, 10.48], [6.656, 8.397, 17.803], [7.892, 8.933, 8.397], [2.471, 4.116, 12.837], [4.562, 0.267, 6.469], [6.863, 2.815, 7.535], [6.779, 7.595, 13.047], [0.262, 3.18, 11.952], [7.803, 3.003, 13.774], [6.898, 7.546, 10.089], [1.737, 2.535, 6.136], [1.404, 1.349, 7.212], [3.181, 6.99, 6.715], [0.443, 6.429, 9.948], [0.522, 5.616, 8.544], [4.098, 9.515, 7.336], [1.341, 0.017, 13.443], [1.996, 8.997, 13.586], [2.936, 9.624, 8.487], [5.341, 8.984, 8.225], [10.031, 4.957, 6.165], [1.085, 0.527, 11.893], [1.696, 6.51, 6.314], [10.569, 1.685, 11.38], [3.666, 8.449, 10.697], [3.941, 8.96, 17.944], [3.284, 7.019, 8.349], [5.412, 4.876, 8.221], [4.618, 9.485, 11.483], [0.323, 1.713, 9.764], [6.67, 6.009, 13.091], [1.871, 3.975, 6.904], [7.545, 0.302, 13.834], [6.883, 3.196, 5.94], [10.105, 5.831, 15.21], [0.955, 4.528, 12.478], [3.531, 8.483, 6.213], [0.408, 5.808, 16.652], [0.426, 2.668, 5.18], [3.038, 7.845, 14.07], [5.512, 3.273, 8.335], [0.095, 1.511, 8.167], [9.398, 6.827, 10.189], [8.232, 7.934, 12.35], [0.91, 5.585, 11.239], [9.804, 7.374, 14.811], [6.562, 4.777, 5.81], [5.221, 0.017, 10.375], [5.693, 9.966, 16.228], [8.469, 10.222, 9.135], [9.449, 0.382, 8.069], [4.343, 6.039, 6.135], [8.344, 2.953, 5.332], [6.187, 1.302, 10.425], [5.514, 2.656, 9.821], [5.759, 8.606, 12.28], [0.892, 5.282, 7.005], [4.426, 1.811, 6.093], [4.299, 2.592, 7.516], [5.72, 2.302, 5.245], [7.434, 1.374, 23.179], [0.452, 2.405, 19.517], [2.181, 0.23, 23.599], [0.508, 7.656, 19.533], [3.933, 1.381, 23.179], [5.646, 6.43, 19.824], [9.358, -0.172, 18.291], [2.178, 5.484, 23.607], [0.431, 2.634, 21.6], [9.181, 7.924, 23.548], [5.895, 5.82, 15.97], [9.066, 8.936, 19.824], [3.935, 2.461, 19.494], [5.686, 0.23, 23.602], [2.234, -0.035, 16.29], [4.993, 4.048, 14.131], [2.239, 1.266, 19.752], [7.452, 2.312, 19.476], [9.12, 3.795, 19.832], [0.428, 5.159, 21.792], [3.929, 6.634, 23.176], [2.212, -0.187, 18.277], [9.182, 9.292, 22.07], [5.73, 5.011, 18.267], [7.373, 7.53, 19.468], [5.62, 1.291, 19.711], [9.104, 4.843, 17.944], [9.56, 6.396, 19.204], [9.179, 5.482, 23.609], [0.43, 1.377, 23.18], [5.682, 9.295, 22.074], [4.345, 8.598, 14.693], [5.681, 5.486, 23.606], [2.279, 8.952, 19.974], [0.467, 1.01, 17.998], [2.169, 3.828, 19.841], [7.434, -0.091, 21.781], [5.68, 2.672, 23.554], [9.182, 2.669, 23.562], [2.18, 9.298, 22.07], [2.178, 7.925, 23.542], [0.43, 7.885, 21.589], [7.432, 6.631, 23.179], [0.43, -0.088, 21.784], [9.181, 4.041, 22.087], [7.44, 2.632, 21.6], [5.677, 7.926, 23.548], [7.485, 0.686, 18.136], [3.932, 7.886, 21.59], [8.736, 5.03, 15.668], [2.111, 4.818, 17.809], [2.093, 6.489, 19.061], [0.56, 8.966, 18.069], [5.652, -0.176, 18.25], [7.374, 3.563, 17.839], [7.436, 7.881, 21.592], [3.93, 5.158, 21.793], [4.115, -0.07, 12.667], [3.934, -0.088, 21.786], [5.681, 4.046, 22.084], [2.183, 2.672, 23.554], [9.234, 1.274, 19.813], [0.428, 3.714, 17.963], [5.727, 3.779, 19.935], [0.429, 6.633, 23.176], [3.974, 3.867, 18.01], [3.945, 7.609, 19.461], [9.18, 0.225, 23.6], [2.536, 3.877, 15.905], [7.433, 5.158, 21.792], [2.178, 4.045, 22.083], [3.933, 2.634, 21.597], [5.506, -0.186, 14.303], [8.956, 9.641, 16.459], [3.469, 6.696, 13.043], [6.476, 1.668, 11.967], [0.325, 5.135, 13.878], [7.467, 6.04, 18.126], [10.385, -0.235, 14.079], [3.337, 5.064, 14.352], [4.289, 6.467, 17.737], [3.917, 1.153, 17.813], [6.896, 8.229, 14.547], [2.089, 1.304, 14.077], [3.892, 2.27, 12.669], [2.646, 6.899, 15.362], [8.858, 9.177, 14.653], [3.012, 1.727, 15.805], [5.671, 9.027, 19.953], [6.833, 4.656, 14.534], [5.279, 7.774, 16.404], [4.7, 1.507, 14.854], [1.025, 8.444, 15.977]]}, "run_times": ["melt and quench of 2 cells with the learned potential PET-MAD, 64 runs (165 atoms): 2,110 to 6,546 s each on 4 vCPUs (AMD EPYC, Intel Xeon).", "r²SCAN relaxation, 128 runs (165 atoms): 109 to 1,124 s each on 16 vCPUs (AMD EPYC, Intel Xeon).", "HSE06 single point, 4 runs (165 atoms): 453 to 757 s each on 16 vCPUs (AMD EPYC)."]}